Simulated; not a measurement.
{"formula": "MnMo2Se4S2", "space_group": "Cc", "property": "Bader charges", "method": {"name": "r²SCAN+rVV10, with Bader's analysis of the density", "program": "our DFT code", "known_error": "In our tests on over 100 crystals, our DFT code's and VASP's mean charges of an element differed by 0.01 e in the median, and by about 0.3 e at most, in perchlorates, where our DFT code's match a calculation with all the electrons."}, "notes": ["A Bader charge is not an oxidation state: in a salt it's usually smaller, and in an alloy it also counts how the atoms share the space.", "Our own script averages the atoms' charges, and gives any maximum of the density on a bond between two like atoms of a non-metal or metalloid to those atoms.", "The remaining notes are on the crystal's structure and ground state.", "Without a U, the gap in r²SCAN+rVV10 of a compound with moments on an open d shell can be several times too narrow.", "r²SCAN+rVV10 can choose the wrong magnetic order, or give one to a crystal that really has none."], "caution": "The crystal's structure or ground state is in some doubt; see the notes after the results.", "values": {"mean_charges_e": {"Mn": 1.22, "Mo": 1.06, "Se": -0.52, "S": -0.62}, "mean_basin_volumes_Å3": {"Mn": 9.5, "Mo": 13.8, "Se": 23.8, "S": 22.4}}, "structure": {"cell": {"a": 37.712, "b": 3.29, "c": 5.715, "beta": 92.87}, "sites": [["Mn", "4a", 0, 0.2396, 0], ["Mo", "4a", 0.1623, 0.2501, 0.3881], ["Mo", "4a", 0.3363, 0.2499, 0.7791], ["Se", "4a", 0.1182, 0.2499, 0.7066], ["Se", "4a", 0.2064, 0.2499, 0.7358], ["Se", "4a", 0.2922, 0.25, 0.4314], ["Se", "4a", 0.3804, 0.2501, 0.4606], ["S", "4a", 0.0366, 0.2559, 0.3462], ["S", "4a", 0.4633, 0.2438, 0.822]], "relaxed_in": "r²SCAN+rVV10", "starting_structure": "a calculated one from the Alexandria database"}, "ground_state": {"method": "r²SCAN+rVV10", "program": "our DFT code", "energy_above_hull_meV_per_atom": 96, "magnetic_order": "antiferromagnetic", "kind_of_order_is_decided_in_this_method": false}, "notes_on_the_results": {"notes": ["The remaining notes are on the crystal's structure and ground state.", "The crystal's relaxation began in space group P3m1 with 9 atoms in the primitive cell, and didn't keep that symmetry.", "The magnetic order is undecided, since the states that were compared may fill their orbitals differently."]}, "run_times": {"this_property": ["Our DFT code, r²SCAN+rVV10 single point with Bader charges (36 atoms, 60 k-points, spin-polarised): 4.6 min on 16 vCPUs (AMD EPYC)."]}}